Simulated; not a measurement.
{"formula": "Ba4Sn3MoO12", "space_group": "I4/mmm", "property": "magnetic ordering temperature, exchange couplings and magnons", "method": {"name": "r²SCAN+U (U = 2.7 eV on Mo) fit to collinear orders' energies, with a classical Monte Carlo", "program": "The DFT code and UppASD 6.0.2", "known_error": "On oxides and fluorides with a U it was mostly too low, and came within a quarter of the measured ordering temperature for 7 of 9 in our first test but only 1 of 11 in a second, where it gave 0.1 to 2 times the measured one, and it was far too high for a ferromagnetic iodide."}, "notes": ["These values belong to the calculated collinear order, which may well not be the real one, and another order would have others.", "The couplings are from the energies of collinear orders, with the relaxed crystal held. 12 runs were made, in cells of up to 80 atoms. The k-meshes have 8 to 18 points.", "The model leaves out anisotropy, which can hold a collinear order against a small gain.", "The Curie–Weiss temperature is much rougher than an ordering temperature, and can have the wrong sign where couplings compete.", "A coupling's neighbours are the number of such pairs that an atom of its first site has, on average.", "With the same couplings, quantum spins S would have mean-field and Curie–Weiss temperatures (S + 1)/S times as large as these classical ones.", "With a U the couplings and magnons may still be too strong. Classical spins order too low, which can hide that in the temperature.", "The values leave out spin–orbit coupling.", "The remaining notes are on the crystal's structure and ground state.", "The gap in r²SCAN+U may be too narrow, but a U on Mo or W can also open a gap in a crystal that is really a metal.", "r²SCAN+U can choose the wrong magnetic order, or give one to a crystal that really has none.", "With a U, an order of the d orbitals can distort a crystal far more than it really does."], "caution": "Some of these results are doubtful; see the notes after them.", "structure": {"cell": {"a": 8.218, "c": 8.305}, "sites": [["Ba", "8f", 0.25, 0.25, 0.25], ["Sn", "2a", 0, 0, 0], ["Sn", "4c", 0, 0.5, 0], ["Mo", "2b", 0, 0, 0.5], ["O", "4d", 0, 0.5, 0.25], ["O", "4e", 0, 0, 0.2458], ["O", "8i", 0.2518, 0, 0], ["O", "8j", 0.2535, 0.5, 0]], "relaxed_in": "r²SCAN+U (U = 2.7 eV on Mo)", "starting_structure": "a calculated one from the Alexandria database"}, "values": {"neel_temperature_K": null, "mean_field_temperature_K": null, "curie_weiss_temperature_K": -2.1, "model_keeps_the_order": false, "magnon_bandwidth_meV": null, "mean_spins_with_what_they_induce_μB": {"Mo": 2.0}, "chief_couplings": [{"pair": "Mo–Mo", "distance_Å": 7.14, "neighbours": 4, "spins": "opposed", "J_meV": 0.01}, {"pair": "Mo–Mo", "distance_Å": 8.22, "neighbours": 4, "spins": "opposed", "J_meV": -0.1}, {"pair": "Mo–Mo", "distance_Å": 8.31, "neighbours": 2, "spins": "parallel", "J_meV": -0.1}]}, "ground_state": {"method": "r²SCAN+U", "program": "dft", "energy_above_hull_meV_per_atom": 12, "magnetic_order": "antiferromagnetic", "kind_of_order_is_decided_in_this_method": false}, "notes_on_the_results": {"notes": ["They are fitted to E = −Σ J e·e over pairs of unit vectors, so a positive J favours parallel spins. There are 4 couplings, out to 8.3 Å, which take in those of longer bonds. Of the couplings, 1 is too small to tell from none, and taken as none. The fit misses the energies by 0.01 meV per spin, where those energies span 0.44 meV per spin. One of the orders lies 0.06 meV per spin below the calculated order.", "All of one atom's couplings add up to: Mo +0.16 meV. In such a sum each counts as positive where it favours this order. In the model, parallel spins lie 0.36 meV per spin above this order, with the structure held.", "Cooled in UppASD, the model ends in a spiral or canted state, 0.22 meV per spin below this order. That gain is 73.3% of the cooled state's energy. In that state the Mo–Mo pairs at 7.14 Å that are opposed in this order have a mean cosine of 0.00, and the Mo–Mo pairs at 8.31 Å that are parallel in this order have a mean cosine of −1.00.", "In a classical Monte Carlo (UppASD) the cooled state orders at 1.7 K, against 2.3 K in mean field. Since that state isn't the collinear order that was calculated, neither of its temperatures is given as a value. The order's stiffness depends on distant couplings, which stand in for all longer ones, so the Monte Carlo's figure is rough.", "The remaining notes are on the crystal's structure and ground state.", "The crystal's relaxation began in space group Im-3m with 20 atoms in the primitive cell, and didn't keep that symmetry.", "The magnetic order is undecided, since the lowest states are too close to rank with confidence. The spins lie 7.1 Å or more apart and hardly couple, so they would be paramagnetic at all but the lowest temperatures.", "The gap depends on the order: in r²SCAN+U and on the same k-points, another state, with a net moment of 2.0 μB per formula unit, has a gap that is 0.11 eV narrower."]}, "run_times": {"this_property": ["r²SCAN+U single point, 12 runs (spin-polarised): from 14 s (40 atoms, 18 k-points) to 40 s (80 atoms, 12 k-points) on 16 vCPUs (AMD EPYC), summing to 5.6 min.", "UppASD, classical Heisenberg Monte Carlo temperature scan with the model's ground state (2 spins and 10 couplings per cell, supercells of some thousands of spins): 27 s on 16 vCPUs (AMD EPYC).", "Together these used 97 vCPU-minutes."]}}